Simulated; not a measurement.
{"formula": "Ca2TiPd3As4", "space_group": "P-4m2", "property": "electric field gradients and quadrupole couplings", "method": {"name": "r²SCAN", "program": "dft", "known_error": "In our tests on 74 crystals, none a known magnet or with a U, 83 quadrupole couplings lay typically 10% from the measured ones, but small ones can be far off, and in four salts with nearly degenerate d orbitals Fe's Mössbauer splittings were mostly 1.6 to 3 times too large."}, "notes": ["The gradients are for atoms at rest. Vzz is the tensor's principal value of largest size. A coupling is the size of eQVzz/h, for the isotope's tabulated quadrupole moment Q (Stone, IAEA, INDC(NDS)-0833, 2021). A site's number counts its element's sites in the structure's order.", "The gradients are those of the magnetic state, whose order, uneven filling of the orbitals or slight distortion can give a site a gradient or an asymmetry that the structure's symmetry forbids. Where it makes a site's atoms differ, the largest is given. An NQR line leaves out the hyperfine field of that order, which would split it."], "caution": "Some of these results are doubtful; see the notes after them.", "structure": {"cell": {"a": 4.225, "c": 10.805}, "sites": [["Ca", "2g", 0, 0.5, 0.2639], ["Ti", "1a", 0, 0, 0], ["Pd", "1b", 0.5, 0.5, 0], ["Pd", "2g", 0, 0.5, 0.635], ["As", "1c", 0.5, 0.5, 0.5], ["As", "1d", 0, 0, 0.5], ["As", "2g", 0, 0.5, 0.8649]], "relaxed_in": "r²SCAN", "starting_structure": "a calculated one from the Alexandria database"}, "values": {"sites": {"Ca": {"Vzz_1e21_V_per_m2": 0.74, "asymmetry": 0.22, "isotope": "43Ca", "quadrupole_coupling_size_MHz": 0.726, "highest_NQR_line_MHz": 0.155}, "Ti": {"Vzz_1e21_V_per_m2": 1.64, "asymmetry": 0.0, "isotope": "49Ti", "quadrupole_coupling_size_MHz": 9.77, "highest_NQR_line_MHz": 2.09}, "Pd1": {"Vzz_1e21_V_per_m2": null}, "Pd2": {"Vzz_1e21_V_per_m2": null}, "As1": {"Vzz_1e21_V_per_m2": -13.2, "asymmetry": 0.0, "Vzz_axis": "along c", "isotope": "75As", "quadrupole_coupling_size_MHz": 99.0, "highest_NQR_line_MHz": 49.5}, "As2": {"Vzz_1e21_V_per_m2": -15.1, "asymmetry": 0.0, "Vzz_axis": "along c", "isotope": "75As", "quadrupole_coupling_size_MHz": 114, "highest_NQR_line_MHz": 56.8}, "As3": {"Vzz_1e21_V_per_m2": 9.18, "asymmetry": 0.74, "Vzz_axis": "at right angles to c", "isotope": "75As", "quadrupole_coupling_size_MHz": 69.0, "highest_NQR_line_MHz": 37.5}}}, "ground_state": {"method": "r²SCAN", "program": "dft", "energy_above_hull_meV_per_atom": 70, "magnetic_order": "ferromagnetic", "kind_of_order_is_decided_in_this_method": false}, "notes_on_the_results": {"notes": ["In 10²¹ V/m², Vzz comes out as +3.51 (asymmetry 0.00) at Pd1 and −5.22 (asymmetry 0.06) at Pd2. That isn't given as a value, since it's what is left of large parts that cancel, on which our codes have disagreed.", "By Löwdin's projections, As1's p orbital along the axis of Vzz holds 1.37 electrons, and the two across it 1.10 each on average; As2's p orbital along the axis of Vzz holds 1.38 electrons, and the two across it 1.08 each on average; As3's p orbital along the axis of Vzz holds 1.29 electrons, and the two across it 1.35 each on average. These counts move charge from anions to cations, so they compare only between sites with like neighbours, and to about 0.03 electron. In our tests such counts followed large changes of a gradient, but not always those of about 10%.", "At Ca and Ti, a coarser mesh of k-points may change the gradient by up to a quarter, or by 0.04 × 10²¹ V/m² where it is small.", "The remaining notes are on the crystal's structure and ground state.", "The magnetic order is undecided, since the lowest states are too close to rank with confidence. DFT often gives a metal weak moments that the real one lacks, so this one's may not be real."]}, "run_times": {"this_property": ["r²SCAN single point with electric field gradients, 2 runs (10 atoms, spin-polarised): 52 s (968 k-points) and 2.5 min (1,960 k-points) on 16 vCPUs (AMD EPYC).", "r²SCAN single point (10 atoms, 576 k-points, spin-polarised): 56 s on 16 vCPUs (AMD EPYC).", "Together these used 69 vCPU-minutes."]}}